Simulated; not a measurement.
{"formula": "Rb3Sr2NpSe6", "space_group": "C2/m", "property": "band gap", "method": {"name": "HSE06, without phonons or spin–orbit coupling", "program": "dft", "known_error": "We have no test on such magnets, and in our tests on four magnetic dioxides of actinides HSE06 missed the measured gap by 0.3 eV on average."}, "notes": ["Whether the gap is direct is judged in the zone of the magnetic cell, which is twice as large as the crystal's primitive cell and folds its bands.", "Spin–orbit coupling, which is left out, splits a partly filled f shell, and may change this gap markedly.", "The remaining notes are on the crystal's structure and ground state.", "A partly filled 5f shell has several states in r²SCAN, and a calculation can end in one that is up to 0.1 eV per atom above the lowest, with another gap and another ranking of the magnetic orders.", "The ground state's moments on neptunium are the spins alone, without the orbital moments that spin–orbit coupling brings. The real moments on neptunium, and their order, may be quite different, or they may vanish.", "r²SCAN puts the filled 5f levels of neptunium too high and the empty ones too low, so the real gap may be much wider than r²SCAN's.", "r²SCAN+rVV10 can choose the wrong magnetic order, or give one to a crystal that really has none."], "caution": "The crystal's structure or ground state is in some doubt; see the notes after the results.", "values": {"band_gap_eV": 1.32, "gap_type": "indirect, but nearly direct", "least_direct_gap_eV": 1.34, "band_gap_with_spin_orbit_eV": null}, "structure": {"cell": {"a": 7.591, "b": 13.131, "c": 8.284, "beta": 107.79}, "sites": [["Rb", "2a", 0, 0, 0], ["Rb", "4g", 0, 0.3255, 0], ["Sr", "4h", 0, 0.1659, 0.5], ["Np", "2d", 0, 0.5, 0.5], ["Se", "4i", 0.269, 0, 0.7051], ["Se", "8j", 0.2185, 0.3488, 0.7027]], "relaxed_in": "r²SCAN+rVV10", "starting_structure": "a calculated one from the Alexandria database"}, "ground_state": {"method": "r²SCAN+rVV10", "program": "dft", "energy_above_hull_meV_per_atom": 25, "band_gap_eV": 0.68, "band_gap_with_spin_orbit_eV": 0.53, "magnetic_order": "antiferromagnetic"}, "notes_on_the_results": {"notes": ["HSE06 with spin–orbit coupling isn't set up here for magnets. The change that the coupling makes in r²SCAN+rVV10 would leave a gap of 1.17 eV, but what it does to this partly filled shell there needn't hold in HSE06.", "The remaining notes are on the crystal's structure and ground state.", "The ground state's band edges weren't searched for again with spin–orbit coupling, so its gap with that may be too wide."]}, "run_times": {"this_property": ["HSE06 single point with band energies, 2 runs (24 atoms, 8 k-points, bands at 3 k-points, spin-polarised): 12 to 13 min each on 32 vCPUs.", "PBEsol+U single point, 2 runs (24 atoms, 4 k-points, spin-polarised): 40 to 65 s each on 4 vCPUs (Intel Xeon).", "PBEsol+U search for the lowest filling of the orbitals (24 atoms, 4 k-points, spin-polarised, light settings): 7.7 min on 4 vCPUs (Intel Xeon).", "Together these used 14 vCPU-hours."]}}